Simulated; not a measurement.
{"formula": "CaNiRhAs2", "space_group": "I-4m2", "property": "plasma frequency and Fermi velocity", "method": {"name": "r²SCAN", "program": "The DFT code and BoltzTraP2 26.3.1", "known_error": "In our tests on 28 metals, its plasma frequencies missed the measured ones by 13% in the median and were mostly too high, most of all in the magnets Fe and FeSn, at 1.7 and 2.6 times the measured."}, "notes": ["BoltzTraP2 interpolated the bands from 525 irreducible k-points. The sums over the Fermi surface are at 300 K, without spin–orbit coupling. The plasma frequency is Drude's, unscreened. All electrons are taken to have one mean free path λ, which isn't calculated. Correlations that make electrons heavier are left out."], "caution": "The crystal's structure or ground state is in some doubt; see the notes after the results.", "structure": {"cell": {"a": 4.136, "c": 10.157}, "sites": [["Ca", "2a", 0, 0, 0], ["Ni", "2c", 0, 0.5, 0.25], ["Rh", "2d", 0, 0.5, 0.75], ["As", "4e", 0, 0, 0.3709]], "relaxed_in": "r²SCAN", "starting_structure": "a calculated one from the Alexandria database"}, "values": {"plasma_frequency_eV": 3.93, "rms_fermi_velocity_1e5_m_per_s": 3.76, "resistivity_times_mean_free_path_1e-16_ohm_m2": 13.3, "lowest_plasma_frequency_eV": 3.64, "highest_plasma_frequency_eV": 4.46, "resistivity_times_mean_free_path_along_best_axis_1e-16_ohm_m2": 13.1, "resistivity_times_mean_free_path_along_worst_axis_1e-16_ohm_m2": 13.4}, "ground_state": {"method": "r²SCAN", "program": "dft", "energy_above_hull_meV_per_atom": 76, "magnetic_order": "none"}, "notes_on_the_results": {"notes": ["The plasma frequency is 3.64 eV in the ab plane and 4.46 along c, with a root mean square of 3.93. On their own k-mesh, these sums have 0.73 states per eV and atom at the Fermi level.", "The resistivity times λ is 13.4 × 10⁻¹⁶ Ω m² in the ab plane and 13.1 along c, with a harmonic mean of 13.3.", "The remaining notes are on the crystal's structure and ground state.", "The crystal lies 76 meV per atom above another structure of this formula, one built by analogy with a form of LaNiRhAs₂, in space group P4/nmm."]}, "run_times": {"this_property": ["r²SCAN single point with band energies, 4 runs (5 atoms, 512 k-points): from 11 s (bands at 89 k-points) to 43 s (bands at 320 k-points) on 4 vCPUs, summing to 1.8 min.", "r²SCAN single point with band energies (5 atoms, 512 k-points, bands at 525 k-points): 8 s on 16 vCPUs (AMD EPYC).", "BoltzTraP2, band interpolation and Boltzmann transport, 3 runs (5 atoms, 4 bands): from 5 s (89 irreducible k-points) to 12 s (525 irreducible k-points) on 4 vCPUs (Intel Xeon), summing to 22 s.", "Together these used 11 vCPU-minutes."]}}